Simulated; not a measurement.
{"formula": "Nd10OSe14", "space_group": "I4_1/acd", "property": "a calculation that gave no result", "of": "the gap in a hybrid whose exact exchange follows the crystal's screening at every distance", "method": {"name": "a range-separated dielectric-dependent hybrid, starting from the crystal as relaxed in r²SCAN+rVV10", "program": "dft", "in_general": "DD-RSH-CAM (Chen et al., 2018, Phys. Rev. Materials 2, 073803) has full exact exchange at short range, and at long range a share 1/ε∞, by r²SCAN. Elements beyond Ni bring spin–orbit coupling, except beside some lanthanides. Zero-point motion is omitted. On 37 semiconductors without O or Cu, at measured cells, its mean error was 0.16 eV, and plain HSE06's 0.22. Many oxides' gaps are 0.5 to 1 eV too wide. The DFT code gives the permittivity, the screening and the levels. Our own scripts fit the range, and find the band edges, taking levels between the k-mesh's points from a like hybrid of shorter range.", "caveats": ["Our PAW files hold the 4f electrons of Nd in the core, as those of a trivalent ion, so its 4f moments and levels are left out unless a method treats that shell by name."]}, "notes": ["Its times may leave out other runs that it had begun."], "structure": {"origin_choice": 2, "cell": {"a": 15.652, "c": 20.69}, "sites": [["Nd", "16f", 0.1336, 0.3836, 0.125], ["Nd", "32g", 0.0048, 0.1209, 0.8097], ["Nd", "32g", 0.1298, 0.0271, 0.0474], ["O", "8a", 0, 0.25, 0.375], ["Se", "16e", 0.3541, 0, 0.25], ["Se", "32g", 0.0225, 0.1185, 0.5024], ["Se", "32g", 0.0386, 0.0705, 0.1717], ["Se", "32g", 0.1566, 0.0713, 0.9071]], "relaxed_in": "r²SCAN+rVV10", "starting_structure": "a measured one from the Crystallography Open Database"}, "notes_on_the_results": {"notes": ["For this cell, the quick way to the hybrid's levels needs more memory than its run had here, and the other way might outlast the hours that it's given."]}, "run_times": {"this_calculation": ["r²SCAN DFPT permittivity and Born charges with their ground state (100 atoms, 2×2×2 k-mesh, 4×4×4 k-mesh for the field's response in a reduced basis): 49 min on 32 vCPUs (AMD EPYC).", "RPA@r²SCAN dielectric matrix at one q-point with its ground state (100 atoms, 1 k-point, 10,572 empty bands, 100 eV screening cutoff): 2.0 h on 32 vCPUs (AMD EPYC).", "The DFT code, check of an input that wasn't run, unfinished: 24 s on 32 vCPUs (AMD EPYC).", "Together these used 91 vCPU-hours."]}}